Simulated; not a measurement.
{"material": "amorphous SiO₂/largely crystalline HfO₂ with an oxide layer of In", "family": "dipole layers between amorphous silica and largely crystalline hafnia", "design": {"dopant": "In", "codopant": null, "share": 50}, "added_cations_1e14_per_cm2": {"In": 7.26}, "method": "Learned potentials made this structure. NEP89 quenched the two films, and PET-MAD relaxed them, and then, with every mass set to 25 u, melted the middle of the stack at 5000 K, held it at 3200 K for 4.5 ps, cooled it to 1400 K in 9 ps and then to 100 K, and relaxed it. r²SCAN at 500 eV (PAW, Γ point, dipole correction) then relaxed it for up to 12 steps, towards 0.12 eV/Å. Atoms tagged 0 stayed where the potentials put them, and those tagged 2 moved as one body. The undoped stacks' and crystalline oxides' values were calculated beforehand in the DFT code, with the same PAW files. A threshold shift is the vacuum step of a blank, which is the same stack with a layer of HfO₂, less this stack's.", "check_against_measurements": "This method missed its check: for six elements, differences between mean shifts were 0.32 V off, where 0.25 was allowed and predicting no change gives 0.44. That supports a large change's direction, and not its size. The other quantities are unchecked. No measured shift was compared for In.", "limits": "There is no silicon channel, gate metal or fixed charge, and the layer was put at the interface by hand. The potentials have no explicit long-range electrostatics. PET-MAD's energies favour large dipoles more than r²SCAN's do, so it probably exaggerates differences between layers. The slab's free faces can set its gap. The melt's height is fixed by an assumed volume for each oxide, which the added thickness mostly repeats.", "note": "This is one small glass. Its step scatters from glass to glass by 0.6 to 1.2 V, depending on the layer, so only the mean of many is a prediction. A state's shares are as the DFT code divides it among the atoms, and another division would give other shares.", "zero_of_the_shifts": "The blank only adds HfO₂ to HfO₂, which should shift nothing, yet its vacuum step lies 0.26 ± 0.05 V from that of the stack with no layer, for an unknown cause. So the zero of these shifts is unsure by about that much, and those from the blank were mostly more negative than the measured ones. This layer's mean shift is negative from the blank and positive from the stack with no layer, so the calculation doesn't show which way it moves a threshold.", "threshold_shift_of_all_cells_V": {"mean": -0.026, "standard_error": 0.066, "cells": 124, "mean_from_the_stack_with_no_layer": 0.25}, "r2SCAN": {"vacuum_step_hafnia_less_silica_eV": -1.192, "slab_gap_eV": 2.815, "highest_filled_state_shares": {"O": 0.95, "Si": 0.02, "Hf": 0.02, "In": 0.02}, "lowest_empty_state_shares": {"O": 0.55, "Si": 0.02, "Hf": 0.03, "In": 0.4}, "threshold_shift_V": 0.424, "largest_force_left_eV_per_angstrom": 0.086, "dopants": {"In": {"effective_coordination_number": 4.82, "oxygen_bond_angstrom": 2.125, "share_of_its_oxygens_on_Si": 0.32, "share_of_its_oxygens_on_Hf": 0.56}}, "Si_O_Si_bridges": 43, "oxygens_on_one_Si": 10, "O_O_bonds": 0}, "structure_from_the_learned_potentials": {"cell_angstrom": [10.5, 10.5, 29.0], "elements": "O Si Si O O Si Si O O Si O O O O O O Si Si O O O O O Si O O O O O Si O O Si Si Si O O O O O Si O Si O O Si O Si O O O O O O Si Si Si O Si O Si O O O O O Si Si Si O O O O O Hf O O O O O Hf O Hf O Hf O O O O Hf O O O O O Hf O Hf Hf O Hf O O Hf Hf O O O O Hf O O Hf O O Hf Hf O Hf Hf O Hf Hf O O O Hf O O O O Hf O Hf O O Hf Hf O O O O O O In In O O O In In In O In In O O In O O O O O O", "tags": "10001001011011011111001100001111101001110010110010011001110010110010011122221221212122121122222112222121121211221221121211111121211221122211111111111111111111111111", "positions_angstrom": [[0.677, 3.814, 10.53], [0.858, 0.258, 6.526], [0.683, 7.931, 6.178], [0.767, 7.976, 7.808], [7.24, 2.44, 12.658], [5.648, 7.048, 6.432], [1.409, 3.101, 6.591], [2.275, 9.322, 14.629], [6.904, 7.275, 5.38], [3.175, 1.958, 12.143], [0.478, 8.507, 11.938], [8.52, 2.298, 8.053], [4.726, 2.402, 11.889], [5.99, 0.108, 11.912], [2.857, 6.079, 7.898], [3.088, 0.445, 12.688], [3.362, 9.559, 13.484], [6.147, 1.697, 11.674], [8.86, 7.337, 11.163], [2.091, 9.065, 9.978], [10.346, 3.455, 6.332], [1.143, 9.414, 5.644], [4.897, 1.117, 16.476], [9.576, 8.754, 11.129], [4.306, 6.373, 5.776], [8.108, 4.556, 6.832], [7.948, 8.412, 7.465], [8.141, 2.042, 5.58], [8.32, 9.684, 11.602], [7.71, 2.621, 9.409], [8.024, 6.093, 16.813], [2.027, 6.632, 10.554], [5.433, 6.578, 11.436], [8.178, 8.204, 5.844], [6.742, 9.417, 11.133], [1.36, 10.481, 8.049], [1.685, 6.778, 5.65], [2.463, 1.972, 10.651], [6.553, 9.41, 9.504], [3.11, 8.36, 12.361], [8.206, 0.493, 6.134], [6.148, 6.028, 7.58], [6.935, 6.664, 15.652], [6.993, 0.261, 7.228], [10.125, 2.816, 12.884], [1.949, 8.106, 11.279], [1.627, 2.932, 8.178], [8.802, 3.104, 6.657], [9.985, 9.307, 9.666], [5.395, 8.51, 7.162], [6.852, 3.969, 9.083], [9.11, 4.864, 11.702], [4.57, 6.539, 10.042], [9.749, 0.4, 6.648], [2.838, 5.842, 6.304], [1.972, 3.219, 9.747], [8.31, 5.925, 10.771], [6.793, 5.618, 11.283], [6.639, 9.308, 7.897], [1.596, 1.596, 5.958], [9.886, 3.461, 11.412], [2.412, 4.269, 6.018], [6.066, 8.052, 11.639], [6.593, 1.699, 10.095], [9.667, 7.594, 5.654], [8.064, 9.692, 5.139], [3.134, 5.946, 9.531], [0.899, 9.18, 8.899], [7.376, 5.182, 8.149], [8.432, 5.901, 9.151], [8.91, 2.598, 10.492], [3.115, 4.358, 9.798], [4.494, 6.521, 22.05], [4.164, 8.271, 23.861], [3.015, 10.021, 23.435], [6.973, 4.771, 23.814], [5.733, 1.494, 20.136], [9.417, 8.274, 23.858], [7.016, 10.024, 21.855], [0.415, 4.798, 20.268], [0.352, 1.271, 22.328], [0.102, 8.177, 16.121], [5.608, 4.77, 22.336], [8.208, 7.857, 19.276], [3.018, 3.021, 23.432], [1.721, 4.776, 23.811], [0.075, 1.449, 15.258], [7.021, 6.515, 21.853], [8.828, 9.867, 17.996], [7.465, 9.852, 19.652], [4.492, 3.021, 22.042], [4.49, 10.024, 22.05], [9.743, 6.525, 22.045], [1.719, 1.271, 23.801], [9.416, 4.776, 23.861], [1.664, 9.836, 19.681], [3.553, 10.364, 19.218], [8.272, 6.522, 23.438], [5.606, 1.273, 22.34], [9.414, 1.267, 23.856], [8.27, 3.022, 23.443], [8.148, 3.569, 15.259], [1.766, 3.025, 21.848], [1.536, 3.191, 19.733], [4.212, 4.778, 18.645], [7.022, 3.022, 21.857], [2.777, 8.015, 19.363], [9.742, 3.025, 22.053], [0.8, 1.257, 20.167], [5.777, 9.835, 15.816], [9.736, 10.021, 22.04], [6.975, 8.271, 23.807], [9.156, 4.336, 17.258], [1.766, 10.018, 21.848], [1.77, 6.521, 21.848], [7.16, 2.972, 19.624], [6.955, 6.355, 19.774], [4.161, 1.276, 23.86], [4.566, 8.5, 18.635], [3.018, 6.52, 23.436], [2.596, 5.788, 17.783], [4.61, 1.352, 18.45], [1.447, 6.433, 19.569], [5.326, 6.532, 18.581], [8.136, 4.785, 19.2], [0.998, 10.465, 17.865], [0.357, 4.775, 22.334], [5.424, 3.658, 14.578], [1.723, 8.273, 23.805], [2.913, 4.877, 20.085], [0.47, 8.261, 20.195], [8.27, 10.021, 23.437], [6.972, 1.276, 23.816], [9.038, 7.925, 17.387], [5.932, 8.363, 20.255], [4.163, 4.767, 23.855], [0.356, 8.275, 22.33], [5.604, 8.272, 22.336], [7.453, 6.309, 14.174], [6.071, 10.081, 18.254], [5.751, 4.63, 20.233], [5.664, 3.262, 18.064], [8.317, 1.223, 19.89], [3.172, 2.789, 18.592], [7.043, 4.439, 13.472], [6.416, 2.587, 16.074], [0.152, 3.164, 18.223], [10.419, 6.39, 18.037], [0.024, 4.6, 15.832], [1.037, 3.438, 14.445], [1.235, 6.326, 16.241], [4.179, 5.29, 14.514], [2.557, 2.985, 13.204], [0.918, 10.113, 15.813], [9.78, 1.239, 18.302], [4.364, 8.774, 16.757], [4.844, 9.506, 14.128], [8.742, 1.758, 14.225], [7.268, 0.738, 15.245], [4.735, 5.896, 12.669], [5.428, 6.183, 15.912], [7.249, 8.267, 16.072], [2.192, 5.35, 14.696], [8.116, 2.605, 17.7]]}, "structure_after_r2SCAN": {"cell_angstrom": [10.5, 10.5, 29.0], "elements": "O Si Si O O Si Si O O Si O O O O O O Si Si O O O O O Si O O O O O Si O O Si Si Si O O O O O Si O Si O O Si O Si O O O O O O Si Si Si O Si O Si O O O O O Si Si Si O O O O O Hf O O O O O Hf O Hf O Hf O O O O Hf O O O O O Hf O Hf Hf O Hf O O Hf Hf O O O O Hf O O Hf O O Hf Hf O Hf Hf O Hf Hf O O O Hf O O O O Hf O Hf O O Hf Hf O O O O O O In In O O O In In In O In In O O In O O O O O O", "tags": "10001001011011011111001100001111101001110010110010011001110010110010011122221221212122121122222112222121121211221221121211111121211221122211111111111111111111111111", "positions_angstrom": [[0.576, 3.795, 10.48], [0.858, 0.258, 6.526], [0.683, 7.931, 6.178], [0.767, 7.976, 7.808], [7.02, 2.463, 12.534], [5.648, 7.048, 6.432], [1.409, 3.101, 6.591], [1.995, 9.274, 14.503], [6.904, 7.275, 5.38], [3.001, 1.838, 12.093], [0.391, 8.453, 11.905], [8.52, 2.298, 8.053], [4.535, 2.295, 11.778], [5.91, 0.08, 11.853], [2.857, 6.079, 7.898], [2.892, 0.298, 12.535], [3.136, 9.451, 13.404], [5.979, 1.657, 11.551], [8.76, 7.378, 11.075], [2.068, 9.009, 9.987], [10.346, 3.455, 6.332], [1.143, 9.414, 5.644], [4.438, 0.984, 16.23], [9.512, 8.771, 11.089], [4.306, 6.373, 5.776], [8.108, 4.556, 6.832], [7.948, 8.412, 7.465], [8.141, 2.042, 5.58], [8.265, 9.691, 11.611], [7.646, 2.587, 9.376], [7.55, 5.976, 16.63], [1.898, 6.557, 10.495], [5.39, 6.552, 11.352], [8.178, 8.204, 5.844], [6.689, 9.38, 11.132], [1.36, 10.481, 8.049], [1.685, 6.778, 5.65], [2.292, 1.911, 10.613], [6.559, 9.37, 9.502], [2.98, 8.173, 12.357], [8.206, 0.493, 6.134], [6.148, 6.028, 7.58], [6.597, 6.599, 15.389], [6.993, 0.261, 7.228], [9.93, 2.764, 12.81], [1.842, 8.01, 11.244], [1.627, 2.932, 8.178], [8.802, 3.104, 6.657], [9.973, 9.352, 9.654], [5.395, 8.51, 7.162], [6.852, 3.969, 9.083], [9.066, 4.883, 11.626], [4.464, 6.57, 10.012], [9.749, 0.4, 6.648], [2.838, 5.842, 6.304], [1.895, 3.204, 9.747], [8.288, 5.936, 10.701], [6.747, 5.649, 11.1], [6.639, 9.308, 7.897], [1.596, 1.596, 5.958], [9.779, 3.452, 11.359], [2.412, 4.269, 6.018], [5.98, 8.03, 11.643], [6.471, 1.677, 9.988], [9.667, 7.594, 5.654], [8.064, 9.692, 5.139], [3.061, 5.909, 9.519], [0.899, 9.18, 8.899], [7.376, 5.182, 8.149], [8.48, 5.889, 9.09], [8.799, 2.545, 10.491], [3.057, 4.327, 9.831], [3.821, 6.34, 21.78], [3.491, 8.09, 23.591], [2.342, 9.84, 23.165], [6.3, 4.59, 23.545], [5.089, 1.335, 19.879], [8.744, 8.093, 23.588], [6.342, 9.844, 21.585], [-0.201, 4.611, 19.996], [-0.321, 1.091, 22.058], [-0.343, 8.044, 15.922], [4.935, 4.59, 22.066], [7.601, 7.683, 19.055], [2.345, 2.84, 23.162], [1.048, 4.596, 23.541], [-0.256, 1.306, 15.051], [6.348, 6.334, 21.583], [8.28, 9.703, 17.841], [6.874, 9.671, 19.444], [3.818, 2.84, 21.772], [3.817, 9.843, 21.78], [9.07, 6.344, 21.775], [1.046, 1.091, 23.531], [8.743, 4.596, 23.591], [1.082, 9.649, 19.43], [2.964, 10.181, 18.927], [7.598, 6.341, 23.168], [4.933, 1.093, 22.07], [8.741, 1.086, 23.586], [7.597, 2.842, 23.173], [7.759, 3.481, 15.131], [1.093, 2.844, 21.579], [0.94, 3.011, 19.48], [3.618, 4.577, 18.422], [6.349, 2.841, 21.587], [2.171, 7.844, 19.084], [9.069, 2.845, 21.783], [0.17, 1.075, 19.912], [5.449, 9.731, 15.713], [9.063, 9.841, 21.77], [6.302, 8.09, 23.537], [8.667, 4.196, 17.012], [1.093, 9.838, 21.578], [1.097, 6.34, 21.578], [6.563, 2.804, 19.39], [6.339, 6.176, 19.495], [3.488, 1.095, 23.591], [3.977, 8.315, 18.364], [2.345, 6.34, 23.166], [2.049, 5.621, 17.543], [4.019, 1.183, 18.18], [0.86, 6.252, 19.327], [4.732, 6.337, 18.275], [7.526, 4.613, 18.974], [0.433, 10.297, 17.639], [-0.316, 4.595, 22.064], [5.045, 3.571, 14.43], [1.05, 8.093, 23.535], [2.301, 4.687, 19.85], [-0.151, 8.082, 19.909], [7.596, 9.84, 23.167], [6.299, 1.095, 23.546], [8.581, 7.782, 17.23], [5.301, 8.177, 19.985], [3.49, 4.586, 23.586], [-0.317, 8.094, 22.06], [4.931, 8.092, 22.066], [7.295, 6.226, 13.988], [5.523, 9.925, 18.023], [5.116, 4.471, 19.98], [5.086, 3.096, 17.829], [7.696, 1.057, 19.676], [2.575, 2.612, 18.324], [6.644, 4.408, 13.345], [5.976, 2.453, 15.89], [-0.403, 2.966, 17.968], [9.886, 6.201, 17.801], [-0.348, 4.431, 15.677], [0.772, 3.269, 14.363], [0.762, 6.208, 15.98], [3.772, 5.173, 14.258], [2.398, 2.836, 13.2], [0.514, 9.952, 15.605], [9.196, 1.065, 18.095], [3.942, 8.628, 16.493], [4.627, 9.416, 13.987], [8.414, 1.706, 14.087], [6.92, 0.656, 15.091], [4.767, 5.675, 12.531], [5.066, 6.193, 15.508], [6.923, 8.177, 15.856], [1.797, 5.246, 14.463], [7.568, 2.458, 17.5]]}, "run_times": ["melt and quench of 2 cells with the learned potential PET-MAD, 64 runs (164 atoms): 2,241 to 4,167 s each on 4 vCPUs (AMD EPYC, Intel Xeon).", "r²SCAN relaxation, 127 runs (164 atoms): 98 to 1,196 s each on 16 vCPUs (AMD EPYC, Intel Xeon).", "HSE06 single point, 4 runs (164 atoms): 420 to 508 s each on 16 vCPUs (AMD EPYC)."]}